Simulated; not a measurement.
{"formula": "NaEu(C2O4)(SO3)·3H2O", "space_group": "P-1", "property": "band gap and magnetic moments under pressure", "method": {"name": "r²SCAN+rVV10, from cells of slightly less and more volume with the shape and atoms relaxed, at 0 K", "program": "dft", "known_error": "In our tests of r²SCAN on nine mostly stiff crystals without moments, the gap's dE/d ln V was on average 1.0 eV from the measured one and its dE/dP 7 meV per GPa, though a soft crystal's error per GPa can be many times that, and those tests say nothing of a magnet's slopes."}, "notes": ["The remaining notes are on the crystal's structure and ground state.", "r²SCAN puts Eu's filled 4f levels too high, which narrows the gap of a compound of divalent Eu or closes it, and its volume can be 5% too small. It also binds trivalent Eu too weakly, by about 0.6 eV for each Eu atom beyond its usual error, in our test against measurement.", "Beside the open 4f shell of trivalent Ce, Eu or Yb, the gap in r²SCAN+rVV10 usually opens at the 4f levels, and was 4 to 8 times too narrow in our tests on five oxides.", "r²SCAN+rVV10 can choose the wrong magnetic order, or give one to a crystal that really has none."], "caution": "The crystal's structure or ground state is in some doubt; see the notes after the results.", "structure": {"cell": {"a": 6.279, "b": 8.388, "c": 9.484, "alpha": 89.16, "beta": 72.04, "gamma": 69.47}, "sites": [["Na", "2i", 0.2387, 0.4653, 0.0651], ["Eu", "2i", 0.3748, 0.1283, 0.3378], ["H", "2i", 0.0425, 0.2078, 0.9594], ["H", "2i", 0.1152, 0.7162, 0.8754], ["H", "2i", 0.0734, 0.0287, 0.7517], ["H", "2i", 0.1568, 0.1806, 0.7154], ["H", "2i", 0.4254, 0.6925, 0.1959], ["H", "2i", 0.4946, 0.4926, 0.7515], ["C", "2i", 0.0047, 0.4702, 0.5766], ["C", "2i", 0.4709, 0.9197, 0.0232], ["S", "2i", 0.2617, 0.7678, 0.55], ["O", "2i", 0.0028, 0.6977, 0.9648], ["O", "2i", 0.0054, 0.8847, 0.6348], ["O", "2i", 0.11, 0.42, 0.3129], ["O", "2i", 0.1284, 0.3157, 0.577], ["O", "2i", 0.1712, 0.0848, 0.778], ["O", "2i", 0.3746, 0.7029, 0.6727], ["O", "2i", 0.3888, 0.8929, 0.4837], ["O", "2i", 0.4055, 0.9065, 0.1604], ["O", "2i", 0.4711, 0.5711, 0.1667], ["O", "2i", 0.4935, 0.8152, 0.9215]], "relaxed_in": "r²SCAN+rVV10", "starting_structure": "a measured one from the Crystallography Open Database"}, "values": {"gap_slope_with_pressure_meV_per_GPa": 40.1, "gap_slope_with_log_volume_eV": -1.47, "least_direct_gap_slope_with_log_volume_eV": -1.58, "log_moment_slope_with_log_volume": 0.28, "hydrostatic_bulk_modulus_GPa": 36.6}, "ground_state": {"method": "r²SCAN+rVV10", "program": "dft", "energy_above_hull_meV_per_atom": 64, "band_gap_eV": 0.12, "magnetic_order": "ferromagnetic", "kind_of_order_is_decided_in_this_method": false}, "notes_on_the_results": {"notes": ["With 1% less and more volume (steps of 0.01 in ln V), and the shape and atoms relaxed, in the same magnetic order, the pressure changes by +0.38 and −0.36 GPa, which is a bulk modulus of 36.6 GPa. Each 1% of volume changes a by 0.41%, b by 0.36% and c by 0.28%, and the angles too.", "The r²SCAN+rVV10 gap changes by +16 meV when squeezed and by −14 meV when stretched, so dE/d ln V is −1.47 eV and dE/dP is 40.1 meV per GPa.", "The least direct gap changes by +17 meV when squeezed and by −15 meV when stretched, so its dE/d ln V is −1.58 eV and its dE/dP is 43.1 meV per GPa.", "The integral of the spin density's size, which is 0.30 μB per atom, changes by −0.27% when squeezed and by +0.29% when stretched, so d ln m/d ln V is 0.28. The net moment doesn't change.", "The remaining notes are on the crystal's structure and ground state.", "Its Eu has a moment of about 6 μB, which marks it as trivalent, or nearly so. The real trivalent ion has no moment in its ground state, since its orbital moment, which is left out here, cancels its spin. r²SCAN+rVV10 also puts its one empty majority-spin 4f level at or just above the Fermi level, which closes any real gap or makes it far too narrow.", "The magnetic order is undecided, since the lowest states are too close to rank with confidence."]}, "run_times": {"this_property": ["r²SCAN+rVV10 relaxation in a fixed cell, 11 runs (42 atoms, 96 k-points, spin-polarised): from 60 s (2 steps) to 4.5 min (7 steps) on 16 vCPUs (AMD EPYC), summing to 28 min.", "r²SCAN+rVV10 single point with band energies, 3 runs (42 atoms, 96 k-points, bands at 216 k-points, spin-polarised): 70 to 85 s each on 16 vCPUs (AMD EPYC), summing to 3.9 min.", "Together these used 8.5 vCPU-hours."]}}